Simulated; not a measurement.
{"formula": "Cr2AlC", "space_group": "P6_3/mmc", "property": "relaxed structure and ground state", "method": {"name": "BEEF-vdW", "program": "VASP 6.6.1", "in_general": "The crystal is relaxed with density functional theory in VASP, a plane-wave PAW code, using BEEF-vdW, a nonlocal van der Waals functional that was trained on molecules, solids and surfaces, with spin. DFT starts from a learned potential's guess (PET-MAD or PET-OMat) where that lies near the starting structure, and from the starting structure too where the guess goes far. A few collinear magnetic orders are tried wherever a moment survives, and the relaxation keeps the starting symmetry unless such an order lowers it. All this is at 0 K, for perfectly ordered crystals, without zero-point energy, spin–orbit coupling or a Hubbard U. VASP gives the energies, forces and stresses, and our own optimiser moves the atoms and the cell, with the stress corrected for the finite cutoff."}, "caution": "Some of these results are doubtful; see the notes after them.", "values": {"volume_Å3_per_atom": 11.21, "density_g_per_cm3": 5.3, "formation_energy_eV_per_atom": -0.153, "band_gap_eV": 0.0, "magnetic_order": "antiferromagnetic", "net_spin_moment_μB_per_formula_unit": 0.0, "largest_atomic_spin_moment_μB": 0.74}, "structure": {"cell": {"a": 2.85, "c": 12.752}, "sites": [["Cr", "4f", "1/3", "2/3", 0.585], ["Al", "2c", "1/3", "2/3", 0.25], ["C", "2a", 0, 0, 0]], "relaxed_in": "BEEF-vdW", "starting_structure": "a calculated one from the Materials Project", "before_relaxation": {"space_group": "P6_3/mmc", "cell": {"a": 2.825, "c": 12.601}, "sites": [["Cr", "4f", "1/3", "2/3", 0.5851], ["Al", "2c", "1/3", "2/3", 0.25], ["C", "2a", 0, 0, 0]]}}, "notes_on_the_results": {"notes": ["Relaxed Cr₂AlC: space group P6_3/mmc, 8 atoms in the primitive cell, 11.21 Å³ per atom, 5.30 g/cm³", "Neighbours: Cr has 3 C at 1.97 Å, 3 Al at 2.67 Å and 9 Cr (3 at 2.72 and 6 at 2.85 Å). Al has 6 Cr at 2.67 Å and 6 Al at 2.85 Å [anticuboctahedron]. C has 6 Cr at 1.97 Å [CCr₆ octahedron].", "Formation energy: −0.153 eV per atom, from antiferromagnetic bcc Cr (space group Im-3m), fcc Al (space group Fm-3m) and graphite (space group P6_3/mmc).", "Magnetism: antiferromagnetic, with no net moment. Spins are opposed in 2/3 of the Cr–Cr pairs at 2.72 Å and in 2/3 at 2.85 Å. The spins form alternating (110) layers, 1.4 Å apart. The moments within atomic spheres, whose radii are about 0.4 of each atom's shortest bond and so grow with it, are Cr ±0.74, C ±0.04 μB.", "This is the lowest state found from 16 collinear starts. On the structure relaxed from parallel spins, rougher runs with fewer k-points give the states these energies in meV per Cr, by the share of Cr–Cr pairs that are opposed: this order (2/3 at 2.71 Å), −12.5; 1/3 at 2.71 Å (0.5 μB on Cr), −4.1; no moments, 0; parallel (0.5 μB on Cr), +9.1. With each relaxed and with the full k-points, this state lies 17.3 meV per Cr below the state without moments.", "This order shifts atoms by up to 0.01 Å, which is averaged out in the structure above.", "Band gap (BEEF-vdW): none, so it is a metal. The density of states at the Fermi level, averaged over about 0.1 eV, is 0.65 per eV per atom."]}, "run_times": {"this_calculation": ["VASP, BEEF-vdW single point, 17 runs (8 atoms): from 40 s (98 k-points, spin-polarised, light settings) to 17 min (363 k-points, spin-polarised, light settings) on 16 vCPUs, summing to 58 min.", "VASP, BEEF-vdW single point, 7 runs (16 atoms, spin-polarised): from 2.8 min (216 k-points, light settings) to 8.2 min (392 k-points) on 32 vCPUs, summing to 30 min.", "The learned potential PET-OMat, finite-difference Hessian to precondition DFT's relaxation, 10 runs: from 9 s to 18 s (both of those: 8 atoms) on 4 vCPUs (Intel Xeon), summing to 2.0 min.", "VASP, BEEF-vdW relaxation, 7 runs (8 atoms): from 2.0 min (363 k-points, 3 steps) to 6.8 min (363 k-points, spin-polarised, 5 steps) on 16 vCPUs, summing to 30 min.", "VASP, BEEF-vdW relaxation, 3 runs (16 atoms, spin-polarised): from 9.2 min (108 k-points, 4 steps) to 17 min (100 k-points, 8 steps) on 32 vCPUs (AMD EPYC), summing to 43 min.", "VASP, BEEF-vdW single point with band energies (16 atoms, 392 k-points, bands at 138 k-points, spin-polarised): 15 min on 32 vCPUs (AMD EPYC).", "Together these used 70 vCPU-hours."]}}